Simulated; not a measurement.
{"property": "capture of carriers at a defect's level", "host": "hafnon, HfSiO₄", "formula": "HfSiO4", "space_group": "I4_1/amd", "defect": "Mn on a site of Hf", "symbol": "Mn_Hf", "level": "(+2/+1)", "series": ["Capture at the levels of Mn_Hf in hafnon, HfSiO₄", "Capture at the (+2/+1) level of Mn_Hf in hafnon, HfSiO₄, alone and with a neighbouring defect", "Capture at the (+2/+1) level of defects on a site of Hf in hafnon, HfSiO₄", "Capture at the (+2/+1) level of Mn on a cation's site, in several hosts"], "method": "Every value is calculated by DFT, and not measured, in our plane-wave PAW DFT code. Each is under its method's name: the screened hybrid HSE06; DD-r²SCAN, which is r²SCAN with a share of 1/ε∞ = 0.269 of unscreened exact exchange; the middle-range hybrid HISS; or plain r²SCAN, whose gap is too narrow. The cell has 180 sites, on r²SCAN's lattice, with one mean-value k-point and smooth cutoffs centred on 510 eV (HSE06 and HISS) and 540 eV (DD-r²SCAN and r²SCAN). Each charge's start came from a search of many sites, shapes and spins in r²SCAN and HSE06. HSE06 relaxed those starts. To find two states that a downhill path joins, one charge's structure is then given the other charge and relaxed. Each method relaxed both states at those spins, and followed each along the line through the minima, with closed shells kept unpolarised. Lower electronic states were searched for at both minima's structures, and not at the other points. The points take a looser SCF tolerance than the default, which moved a test's energy by under 0.2 meV. Where the carrier leaves its orbital on the defect, the difference of the two curves is extended as a straight line. Levels have Kumagai and Oba's correction (Phys. Rev. B 89, 195205), and count from that method's own band edges. The ions beyond the cell are added, as a second vibration that a point charge displaces, to the relaxation energies, Huang–Rhys factors, light, barriers and cross-sections. Cross-sections follow Alkauskas, Yan and Van de Walle (Phys. Rev. B 90, 075202), on each method's anharmonic curves. All take HSE06's electron–phonon coupling with the bands within 26 meV of the edge, uncorrected for the cell's charge, and a point charge's Sommerfeld factor at HSE06's harmonic mean mass. That analysis is by our own code. There is no spin–orbit coupling, dispersion term, vibrational entropy or narrowing of the gap by vibrations.", "lab_check": {"result": "This kind missed most of the marks that were set before it was compared with measurements. Only its levels passed. The figures are HSE06's, mostly for Si, Ge and GaN, and no gate oxide or silicon nitride was checked.", "levels": "Passed in HSE06 and DD-r²SCAN, and missed in the other two. 55 of 57 were found, and missed by 0.13 eV on average (10% of the gap), and by up to 0.67. DD-r²SCAN's missed by 0.13, HISS's by 0.18 and r²SCAN's by 0.28. Differences within a host missed by 0.14 eV, which is 90% of their mean size, though those over 0.2 eV had the right sign in 93% of pairs. The only three in oxides (Ga₂O₃ and ZnO) were all about 0.4 eV too shallow (34 to 71% of their depth). HSE06's gaps of GaN and AlN are 8% too narrow, and the other hybrids' 5 to 16% too wide. Oxides' gaps may be further off.", "relaxation_energies": "Missed. 20 were too large by 0.17 eV on average (53% of the measured mean), as an offset and not a factor, and the other hybrids' were larger still. In GaN about 0.07 eV of that comes from how the measured ones are defined. Changes within a host were good to 28%, and those over 0.1 eV had the right sign in 96% of pairs. Ten phonon energies were 37% too low, largely as they leave out the ions beyond the cell.", "light": "Missed. All 16 energies were too low, by 0.45 eV on average (17%; DD-r²SCAN's missed by 12% and HISS's by 11%) and by up to 1.3 in ZnO, though changes over 0.2 eV within a host all had the right sign. Ten widths in GaN were within 11% on average, but their order was unreliable.", "cross_sections": "Missed badly. 30 of 44 got a value. The 16 that release under three times their relaxation energy were off by a median factor of 10, and by up to 10⁵. The other 14 were off by a median factor of about 6,000, and by up to 10¹⁰ or more, nearly all too low, as were all 7 at attractive centres.", "barriers": "Missed. The cross-sections' own had a value for only 11, which missed by 0.02 eV on average, or as much as their size. Of the 16 classical barriers on the curves, 8 were under 0.1 eV, and the rest were 0.12 to 2.3 eV. So a high barrier or a small cross-section here doesn't show that the real capture is slow."}, "known_error": "A random sample, of 69 levels of 25 defects, was repeated in HSE06 in a cell about twice as large, at one k-point. In gaps over 2 eV the levels moved by 0.3% of the gap on average, the relaxation energies by 1.5% of their mean and the barriers by 5% of theirs. In narrower gaps those were 1.3%, 7% and 27%, the last mostly in a few cases. Cross-sections typically moved under twofold, but at worst by over 10⁵ (in Ge). By the later, fuller set of those repeats, about one in nine distances between the minima, and one in seven Huang–Rhys factors, moved by 10% or more. Searching 26 crossings in all coordinates changed their barriers by about 20% of their mean, and lowered 5 by over 0.1 eV. In a small cell, VASP's HSE06 repeated 172 sums of the two relaxation energies to 0.3% of their mean in the wider gaps, and to 0.5% in the narrower. In one more it ended in another electronic state, and was 55% higher. A barrier that rests on an extended curve is rough. Searching 47 defects again, with three times the random moves, found a state that was over 0.1 eV lower at 5 of their 154 stable charges (3%), all in oxides.", "definitions": "Q is the mass-weighted distance along the straight line from the higher charge's minimum (x = 0) to the lower's (x = 1). A charge's relaxation energy is its energy at the other's structure above its own minimum. Its phonon energy is from the cell's curvature along Q about that minimum, and its Huang–Rhys factor counts the phonons in its relaxation. A barrier on the curves is the least classical energy at which the two states meet, with the carrier at its band's edge. Tunnelling or a crossing off the line can make a real activation energy far lower, and a repulsive centre's field adds to it. Marcus's is (released − λ)²/4λ, for the mean relaxation energy λ, where the two are within twofold. A capture is inverted if it releases more than the final charge's relaxation energy. Light's energies are vertical ones, between the level and that band's edge. They're given where they lie in the gap and both charges keep the carrier on the defect, and don't show that it glows. A width is at half height, for a Gaussian. It takes one vibration along the line for all those in the cell, and so is narrower than they would give wherever soft and stiff ones both take part. A cross-section is for direct capture by many phonons alone, into one final structure, and is the coefficient over √(3kT/m), with the density-of-states mass. It leaves out capture through excited or hydrogen-like states, other vibrations, Auger capture and light, so a real one can be far larger. The carrier is taken to be in its band, though many oxides trap holes by themselves. A host's atom between the sites, with an empty site beside it, has sometimes just swung aside by about 1 Å, with its bonds whole. A small v is a vacancy.", "notes_with_values_in_HSE06_unless_they_name_another_method": ["Some of these results are doubtful; see the notes after them."], "band_gap_eV": {"HSE06": 7.24, "DD-r²SCAN": 8.59, "HISS": 8.21, "r²SCAN": 5.99}, "level_above_valence_band_eV": {"HSE06": 0.28, "DD-r²SCAN": 0.94, "HISS": 0.69, "r²SCAN": -0.51}, "distance_between_the_minima_u½Å": {"HSE06": 5.0, "DD-r²SCAN": 5.12, "HISS": 5.24, "r²SCAN": 4.05}, "longest_move_of_an_atom_Å": {"HSE06": 0.77, "DD-r²SCAN": 0.78, "HISS": 0.8, "r²SCAN": 0.63}, "part_of_each_relaxation_energy_from_ions_beyond_the_cell_eV": 0.31, "states": [{"charge": 2, "net_spin_μB": 5, "structure_in_HSE06": "One Mn lies 0.45 Å from an 8-fold site of Hf, with 6 O at 1.84 to 2.07 Å. Of the host's other atoms, these have drawn apart: O–Hf from 2.26 to 3.24 Å.", "relaxation_is_a_rough_one_from_an_extended_curve_in": "HSE06, DD-r²SCAN, HISS and r²SCAN", "relaxation_energy_eV": {"HSE06": 1.28, "DD-r²SCAN": 1.55, "HISS": 1.64, "r²SCAN": 0.85}, "phonon_energy_meV": {"HSE06": 25, "DD-r²SCAN": 25, "HISS": 25, "r²SCAN": 20}, "Huang_Rhys_factor": {"HSE06": 42.0, "DD-r²SCAN": 53.0, "HISS": 55.0, "r²SCAN": 30.0}}, {"charge": 1, "net_spin_μB": 4, "structure_in_HSE06": "One Mn lies 0.45 Å from an 8-fold site of Hf, with 6 O at 1.88 to 2.10 Å.", "relaxation_energy_eV": {"HSE06": 1.68, "DD-r²SCAN": 1.88, "HISS": 1.95, "r²SCAN": 1.2}, "phonon_energy_meV": {"HSE06": 33, "DD-r²SCAN": 33, "HISS": 33, "r²SCAN": 31}, "Huang_Rhys_factor": {"HSE06": 45.0, "DD-r²SCAN": 51.0, "HISS": 53.0, "r²SCAN": 32.0}}], "electron_capture": {"reaction": "Mn_Hf(+2) + e⁻ → Mn_Hf(+1)", "centre": "attractive", "energy_released_eV": {"HSE06": 6.96, "DD-r²SCAN": 7.64, "HISS": 7.51, "r²SCAN": 6.5}, "barrier_rests_on_an_extended_curve_in": "HSE06, DD-r²SCAN, HISS and r²SCAN", "barrier_on_the_curves_eV": {"HSE06": "over 2.5", "DD-r²SCAN": "over 2.5", "HISS": "over 2.5", "r²SCAN": "over 2.5"}, "Marcus's_barrier_eV": {"HSE06": "over 2.5", "DD-r²SCAN": "over 2.5", "HISS": "over 2.5", "r²SCAN": "over 2.5"}, "emitted_light_eV": {"HSE06": 5.28, "DD-r²SCAN": 5.76, "HISS": 5.56, "r²SCAN": 5.29}, "its_width_at_0_K_eV": {"HSE06": 0.52, "DD-r²SCAN": 0.56, "HISS": 0.57, "r²SCAN": 0.51}, "doubts_on_the_cross_section": "In HSE06 the capture releases over three times its relaxation energy, where one vibration gives far too little, and other routes usually take over. An attractive centre often captures much faster through its hydrogen-like states.", "direct_multiphonon_cross_section_at_300_K_cm²": {"HSE06": "under 1e-24", "DD-r²SCAN": "under 1e-24", "HISS": "under 1e-24", "r²SCAN": "under 1e-24"}, "in_HSE06": {"coupling_eV_per_u½Å": 0.032, "coupling_taken_at": "Mn_Hf(+2)", "Sommerfeld_factor_at_300_K": 45.0}}, "hole_capture": {"reaction": "Mn_Hf(+1) + h⁺ → Mn_Hf(+2)", "centre": "repulsive", "energy_released_eV": {"HSE06": 0.28, "DD-r²SCAN": 0.94, "HISS": 0.69, "r²SCAN": -0.51}, "barrier_rests_on_an_extended_curve_in": "DD-r²SCAN, HISS and r²SCAN", "barrier_on_the_curves_eV": {"DD-r²SCAN": 0.09}, "Marcus's_barrier_eV": {"HSE06": 0.24, "DD-r²SCAN": 0.09, "HISS": 0.17, "r²SCAN": 0.57}, "absorbed_light_that_frees_the_carrier_eV": {"HSE06": 1.96, "DD-r²SCAN": 2.82, "HISS": 2.65, "r²SCAN": 0.7}, "direct_multiphonon_cross_section_at_300_K_cm²": {"HSE06": 1.7e-23, "DD-r²SCAN": 4.5e-20, "HISS": 7.6e-22, "r²SCAN": "under 1e-24"}, "its_range_among_the_hybrids_in_decades": 3.4, "in_HSE06": {"coupling_eV_per_u½Å": 0.0069, "coupling_taken_at": "Mn_Hf(+2)", "Sommerfeld_factor_at_300_K": 0.00016, "coefficient_at_300_K_cm³_per_s": 1e-16, "cross_section_cm²": {"150 K": "under 1e-24", "450 K": 1.2e-21}, "its_activation_energy_near_300_K_eV": 0.31}}, "agreement_between_methods": {"the_level_lies": {"in the gap's lower half": "HSE06, DD-r²SCAN and HISS", "outside the gap": "r²SCAN"}, "the_lower_barrier_on_the_curves_is": {"the hole's": "HSE06, DD-r²SCAN, HISS and r²SCAN"}, "the_electron's_capture_is": {"inverted": "HSE06, DD-r²SCAN, HISS and r²SCAN"}, "the_hole's_capture_is": {"not inverted": "HSE06, DD-r²SCAN, HISS and r²SCAN"}, "range_of_λ_among_the_hybrids_as_percent_of_its_mean": 19}, "atoms_in_HSE06": {"orbital_that_takes_the_carrier": "By Löwdin's projections at x = 0.43 and one k-point, which can make like atoms differ, it has 39% on O8 (mostly p) and 38% on O6 (mostly p), and 2% on the half of the atoms that is furthest from the defect.", "bonds_and_near_distances_that_change_most_Å_from_+2_to_+1": ["O6–Hf1 3.236 → 2.323", "O6–O7 2.23 → 2.99", "O6–O8 2.24 → 2.81", "Hf3–O9 2.589 → 2.195", "O5–Mn1 1.941 → 2.094", "O9–Hf1 2.098 → 2.183", "Hf2–O8 2.156 → 2.072", "Hf1–O10 2.183 → 2.265"], "columns": "atom | place at x = 0, in Å from the defect's middle | move to x = 1, in Å | moments at x = 0 and 1, in μB | Bader charges likewise", "nearest_atoms": ["Mn1 | 0.00 0.00 0.00 | -0.03 -0.15 0.03 | 2.92 2.99 | 2.13 2.12", "O1 | 0.00 1.01 1.53 | 0.00 -0.01 -0.02 | -0.03 -0.04 | -1.34 -1.36", "O2 | 1.93 -0.11 0.01 | -0.01 -0.05 -0.02 | 0.02 0.03 | -1.42 -1.43", "O3 | -1.93 -0.11 0.01 | 0.00 -0.05 0.04 | 0.02 0.02 | -1.42 -1.42", "O4 | 0.00 -1.34 1.40 | -0.01 0.01 0.12 | -0.01 -0.04 | -1.41 -1.36", "O5 | 0.00 1.78 -0.78 | 0.00 0.00 0.01 | 0.03 0.01 | -1.44 -1.48", "O6 | 0.00 -1.56 -1.36 | 0.02 -0.52 0.56 | 0.59 0.02 | -1.11 -1.48", "Si1 | 0.00 -0.23 2.62 | 0.00 0.07 0.05 | 0.01 0.01 | 3.30 3.31", "O7 | 1.29 -0.14 -2.52 | 0.01 0.10 -0.07 | 0.59 0.69 | -1.10 -1.01", "O8 | -1.29 -0.14 -2.52 | 0.04 -0.02 0.09 | 0.59 0.10 | -1.09 -1.50", "Hf1 | 0.01 -3.54 1.20 | 0.00 0.07 -0.14 | 0.00 0.00 | 2.85 2.85", "Si2 | 0.00 -3.16 -2.00 | 0.00 -0.14 0.11 | 0.02 0.00 | 3.29 3.30", "Hf2 | -3.36 -0.17 -1.92 | 0.10 0.01 -0.01 | 0.01 0.01 | 2.85 2.86", "O9 | 0.00 -4.21 -0.79 | 0.00 -0.34 -0.04 | 0.03 0.00 | -1.54 -1.53", "O10 | -1.20 -3.45 3.02 | -0.01 0.02 -0.04 | 0.00 0.00 | -1.53 -1.54", "O11 | -3.27 1.03 -3.82 | -0.04 0.03 -0.02 | 0.05 0.00 | -1.51 -1.53", "Hf3 | 0.00 -6.78 -0.44 | 0.00 0.07 0.01 | 0.00 0.00 | 2.85 2.86"]}, "curves_in_HSE06": {"columns": "x | Q in u½Å | the cell's energy in eV above its own minimum, of Mn_Hf(+2) | of Mn_Hf(+1). Brackets mark a point that the curve leaves out, as one charge's electrons are changing their state there or before it, and a dash one that wasn't obtained.", "points": ["-0.83 | -4.12 | 2.642 | –", "-0.65 | -3.26 | 1.442 | (4.064)", "-0.47 | -2.35 | 0.642 | 3.323", "-0.31 | -1.55 | 0.240 | 2.445", "0.00 | 0.00 | 0.000 | 1.371", "0.14 | 0.71 | 0.032 | 1.045", "0.29 | 1.43 | 0.113 | 0.778", "0.43 | 2.14 | 0.229 | 0.554", "0.57 | 2.85 | 0.375 | 0.354", "0.71 | 3.57 | 0.537 | 0.181", "0.86 | 4.28 | (0.621) | 0.052", "1.00 | 5.00 | (0.626) | 0.000", "1.24 | 6.21 | (0.861) | 0.235", "1.37 | 6.85 | – | 0.654", "1.51 | 7.52 | – | 1.468", "1.62 | 8.12 | – | 2.682"]}, "host_crystal": {"primitive_cell_Å": ["3.2906 3.2906 2.9854", "-3.2906 -3.2906 2.9854", "3.2906 -3.2906 -2.9854"], "supercell_matrix": [[3, 1, 1], [-1, 0, 2], [-2, -3, -2]], "nearest_image_Å": 13.7, "means_over_directions_in_r²SCAN": {"optical_permittivity": 3.72, "static_permittivity": 11.6, "mean_longitudinal_optical_phonon_meV": 95}, "masses_of_one_band_and_valley_in_HSE06": {"electron": {"density_of_states": 6.1, "harmonic_mean": 2.6}, "hole": {"density_of_states": 3.6, "harmonic_mean": 2.3}}}, "notes_on_the_results": {"notes_with_values_in_HSE06_unless_they_name_another_method": ["In the search for starts Mn_Hf(+2) had another spin within 0.1 eV, so its spin is undecided.", "In the search for starts Mn_Hf(+1) had another spin within 0.1 eV, so its spin is undecided.", "In HSE06, DD-r²SCAN, HISS and r²SCAN an atom moves by over 0.6 Å, so one straight vibration describes the change only roughly.", "In DD-r²SCAN and HISS the carrier changes its orbital on the defect between the minima. The curves keep to one orbital, so barriers beyond that change are less sure.", "In r²SCAN the level lies outside the gap, so one of the two charges would give up its carrier to a band."]}, "run_times": ["HSE06 relaxation and search for lower electronic states in our DFT code, 3 runs (180 atoms): 41 to 89 s each on one H100.", "HSE06 in our DFT code: both charges' relaxations, the points of both curves, and the searches for lower electronic states (180 atoms): 461 s on one H100.", "HSE06 relaxation of the perfect supercell, and band edges in the primitive cell, in our DFT code (180 atoms): 23 s on one H200.", "HSE06 electron–phonon couplings with the band edges in our DFT code (180 atoms): 194 s on one H100.", "DD-r²SCAN in our DFT code: both charges' relaxations, the points of both curves, and the searches for lower electronic states (180 atoms): 653 s on one H100.", "DD-r²SCAN relaxation of the perfect supercell, and band edges in the primitive cell, in our DFT code (180 atoms): 21 s on one H200.", "HISS in our DFT code: both charges' relaxations, the points of both curves, and the searches for lower electronic states (180 atoms): 522 s on one H100.", "HISS relaxation of the perfect supercell, and band edges in the primitive cell, in our DFT code (180 atoms): 57 s on one H200.", "r²SCAN in our DFT code: both charges' relaxations, the points of both curves, and the searches for lower electronic states (180 atoms): 1,678 s on 32 vCPUs (Intel Xeon 6975P-C).", "r²SCAN relaxation of the perfect supercell, and band edges in the primitive cell, in our DFT code (180 atoms): 29 s on 32 vCPUs (AMD EPYC)."]}